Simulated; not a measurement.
{"formula": "Ga4SnS7", "space_group": "Pc", "property": "point defect", "of": {"defect": "Si on Ga's site", "site": ["Ga", "2a", 0.3703, 0.2469, 0.2424]}, "method": {"name": "r²SCAN supercell at one k-point, searched from several starting structures in PBEsol, corrected for its size, and set against HSE06's band edges", "program": "VASP 6.6.1, with our DFT code for the band edges and the permittivity, and pydefect 0.10.1 for the correction"}, "notes": ["Only the nearest neighbours are listed, so longer bonds may be left out.", "The remaining notes are on the crystal's structure and ground state.", "The gap in r²SCAN is typically 20 to 30% too narrow, by our tests."], "caution": "Some of these results are doubtful; see the notes after them.", "values": {"stable_charges": null, "transition_levels": null, "formation_energy_with_fermi_level_at_valence_band_top_eV": null, "formation_energy_with_fermi_level_in_mid_gap_eV": null}, "structure": {"cell": {"a": 7.31, "b": 6.42, "c": 12.515, "beta": 106.36}, "sites": [["Ga", "2a", 0, 0.0605, 0], ["Ga", "2a", 0.2491, 0.4251, 0.508], ["Ga", "2a", 0.3703, 0.2469, 0.2424], ["Ga", "2a", 0.5044, 0.0726, 0.0022], ["Sn", "2a", 0.8489, 0.3677, 0.1984], ["S", "2a", 0.0916, 0.0642, 0.1915], ["S", "2a", 0.2163, 0.2435, 0.9294], ["S", "2a", 0.3629, 0.4198, 0.6924], ["S", "2a", 0.4771, 0.2628, 0.4367], ["S", "2a", 0.6029, 0.0608, 0.1935], ["S", "2a", 0.7325, 0.2586, 0.9565], ["S", "2a", 0.9626, 0.2702, 0.4358]], "relaxed_in": "r²SCAN", "starting_structure": "a measured one from the Crystallography Open Database"}, "ground_state": {"method": "r²SCAN", "program": "our DFT code", "energy_above_hull_meV_per_atom": 0, "magnetic_order": "none"}, "notes_on_the_results": {"notes": ["Charges from +1 to −3 were calculated, in a supercell of 48 atoms whose images lie 9.7 Å apart. There, at one mean-value k-point, away from Γ, VASP relaxed 22 defect structures with PBEsol, and then, with r²SCAN, the best at each charge that the defect held. A relaxation stops, often at its first step in the second functional, once it is predicted to gain under 4 meV more in the first or 8 meV in the second, and that gain is counted. One that runs out of steps may have up to 50 meV left. The size correction (after Kumagai and Oba) uses a static permittivity of 8 to 21 by axis. Of three sites it is on the one that is lowest at a charge of +1, by 0.00 and 0.19 eV in PBEsol. Its other charges were started only there, and on another site its levels may differ. Of the four sites that Ga has, only three were calculated.", "The band edges are HSE06's, by our DFT code, 3.2 eV apart. Aligned by the mean electrostatic potential, HSE06's valence-band top lies 0.30 eV below r²SCAN's, and its conduction-band bottom 0.25 eV above r²SCAN's, whose gap is 2.69 eV with the supercell's settings. These values leave out spin–orbit coupling, which hardly changes the ground state's gap. Unless it is said below, a deep level stays put while those edges move, so its depth changes by that edge's shift.", "The defect's levels aren't settled, since at a charge of −3 the whole cell rearranged. Started from the same rearrangement, the perfect supercell gains nothing that matters in PBEsol, so the rearrangement is the defect's own, and reaches too far for this cell.", "The study goes on without counting those runs of the defect, so none of the numbers below is settled. As the Fermi level rises through the gap, the defect's charge goes from +1 to −1, then −2, then −3. (+1/−1) lies 2.61 eV above the valence-band top and 0.63 eV below the conduction-band bottom. It takes more than one electron at once (negative U), and there the charge 0 lies 0.18 eV higher with its electron self-trapped (and its self-interaction taken out). (−1/−2) lies 3.03 eV above the valence-band top and 0.22 eV below the conduction-band bottom. (−2/−3) lies 3.09 eV above the valence-band top and 0.15 eV below the conduction-band bottom. A missing state could only deepen the donor level.", "At a charge of +1, it has 4 S at 2.10 to 2.20 Å, where Ga had 4 S at 2.23 to 2.34 Å. At a charge of −1, it has 3 S at 2.23 to 2.29 Å, where Ga had 4 S at 2.23 to 2.34 Å (of which 1 S is now 3.13 Å away), and lies 0.5 Å off the site, and one S atom has moved 1.0 Å away from the defect's site. At a charge of −2, with one unpaired electron and 30% of the atoms' spin on one Ga, it has 3 S at 2.22 to 2.27 Å and 1 Ga at 2.69 Å, where Ga had 4 S at 2.23 to 2.34 Å (of which 1 S is now 3.16 Å away), and lies 0.5 Å off the site, and one S atom has moved 1.1 Å away from the defect's site. At a charge of −3, it has 3 S at 2.26 to 2.29 Å, where Ga had 4 S at 2.23 to 2.34 Å (of which 1 S is now 3.15 Å away), and lies 0.4 Å off the site, and one S atom has moved 1.2 Å away from the defect's site.", "Formation energy, not settled: 0.41 eV with the Fermi level in mid-gap (−1.22 eV at the valence-band top and 0.40 eV at the conduction-band bottom), under the conditions of growth that favour the defect most, with chemical potentials, counted from the elements at 0 K, of −0.21 eV for Si and −0.52 eV for Ga, in equilibrium with elemental Sn, solid GaS from the Materials Project and solid SiS₂ from the Materials Project. Where the energy is below zero, the defect would form until it had moved the Fermi level.", "At a charge of 0 the defect can capture a hole from the valence-band top, which frees 2.79 eV. Its luminescence isn't settled, since its levels aren't, so these numbers are only for information. The atoms then move, by 4.9 amu^½ Å in mass-weighted distance, and give 1.07 eV to phonons, so the emission peaks at 1.71 eV. Of that relaxation, 0.16 eV is the correction for the cell's size, mostly for the ions' polarisation beyond it. The motion and its forces are only those within the cell. By the forces that set off that motion, the phonons' mean energy is 28 meV, and so the Huang–Rhys factor is 39. That makes the band 0.41 eV wide at half its height in the cold, and 0.58 eV at 300 K. The two states' parabolas cross 0.68 eV up, which is the classical barrier to capture without light. Any error in HSE06's gap passes into these energies. This capture is at the level (+1/0), 2.79 eV above the valence-band top and 0.45 eV below the conduction-band bottom. That isn't among the levels above, since the state at a charge of 0 misses being stable by 0.18 eV where it comes nearest. In that state the electron traps itself. 40% of its orbital is on one Ga, with 40% in all on three S nearby. The Ga's 4 bonds to S, of 2.24 to 2.36 Å, lengthen by between 0.10 and 0.25 Å.", "At a charge of −3 at least one starting structure didn't settle, or rearranged the whole cell, and is left out. That near the conduction-band bottom, and at so high a charge, (−1/−2) and (−2/−3) may not lie in the gap at all, given the error of the correction for the cell's size.", "These further numbers aren't settled. Another state at a charge of −3 isn't counted, since the whole cell rearranged. If it is counted, then by r²SCAN's own states, at +1, 0, −1, −2 and −3, without the trapped one, (+1/−3) lies 0.68 eV below the conduction-band bottom."], "on_the_method": {"known_error": "Twenty donors' levels were 0.15 eV from measured ones on average, but the seven deeper than 0.1 eV were 0.4 off and the worst 1.4; formation energies were 0.5 eV off for Schottky and Frenkel pairs, nearly all in halides, and a like calculation of neutral oxygen vacancies was 0.8 eV off."}}, "run_times": {"this_property": ["Our DFT code, r²SCAN single point (24 atoms, 24 k-points): 23 s on 4 vCPUs (AMD EPYC).", "Our DFT code, HSE06 single point with band energies (24 atoms, 24 k-points, bands at 2 k-points): 3.1 min on 32 vCPUs (AMD EPYC).", "Our DFT code, r²SCAN single point with band energies (24 atoms, 36 k-points, bands at 4 k-points): 13 s on 16 vCPUs (AMD EPYC).", "Our DFT code, r²SCAN DFPT Γ-point phonons, permittivity and Born charges with their ground state (24 atoms, 36 k-points, further k-points of its own for the field's response): 2.8 min on 16 vCPUs (AMD EPYC).", "pydefect, finite-size charge corrections, 32 runs: 2 to 3 s each on 4 vCPUs, summing to 79 s.", "Its runs, timed or not, include those on the perfect crystal, and any on an element, but not those behind its hull of competing phases."]}}